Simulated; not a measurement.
{"material": "amorphous Y₀.₈Zr₀.₂O₁.₁₆N₀.₂₉ on 4H-SiC", "family": "amorphous insulators on GaN and silicon carbide", "design": {"channel": "4H-SiC", "host": "Y", "guest": "Zr", "share": 0.2, "nitrogen": 0.2}, "what": "one periodic stack of amorphous Y₀.₈Zr₀.₂O₁.₁₆N₀.₂₉ and 4H-SiC(0001), with two interfaces", "formula": "Y32Zr8C120H24N14O55Si120", "method": "Quenched from the melt with the learned potential PET-MAD, and partly relaxed in r²SCAN with the channel's inner planes held. The barriers use this stack's line-up, HSE06 edges for the channel, and dielectric-dependent PBE0 edges for the vibrating glass. The channel is two mirrored halves, whose backs are capped with hydrogen and face each other across a gap.", "check_against_measurements": {"summary": "Barriers for holes were compared with 18 photoemission values from three groups, mostly of simple oxides on GaN. A change of insulator within one group's values was 0.63 eV off, against 1.03 eV for predicting no change, but among the metal oxides alone it was hardly better than predicting no change. Barriers for electrons failed the same check (1.6 eV off, no better than no change), and oxynitrides, the interface's own dipole and the other properties are unchecked.", "properties": {"barrier for holes": {"bar": "missed, with an error in a change of 0.63 eV, where 0.5 was allowed and predicting no change gives 1.03", "least_change_taken_as_resolved": "0.65 eV"}}, "failed": {"barrier for electrons": "an error in a change of 1.63 eV, against a bar of 0.50 and 1.60 for predicting no change"}}, "known_limit": "Against 12 measured cases on GaN and SiC, ten of this method's conduction edges were within about 0.8 eV, as often high as low. MgO's was about 3 eV too low, and that of an oxide of Al and Ti 1.5 eV too high. So a change in the barrier for electrons between insulators was no better than predicting none.", "caveats": ["By our own rule, a cell is partly crystallised if its cations' strongest Bragg peak is over half a perfect crystal's. Glassy ones have 0.15 to 0.4 of it, and some lie between.", "The hybrid's gaps of these glasses can miss those of real films by about 2 eV either way. Silica's is 9.9 eV against a measured 8.9 (Afanas'ev and Stesmans, 2000), and MgO's barriers on GaN are 2.3 eV for holes and 0.1 for electrons, against a measured 1.2 and 2.8 (Supardan and colleagues, 2019)."], "quench_ps": 13.8, "partly_crystallised": false, "strongest_bragg_peak_of_the_cations": 0.287, "barriers_ev": {"electrons": -0.815, "holes": 1.669}, "r2scan_gap_at_one_k_point_ev": 1.212, "largest_force_left_ev_angstrom": 0.094, "structure_from_learned_potential": {"lattice_angstrom": [[9.228, 5.328, 0.0], [-9.228, 5.328, 0.0], [0.0, 0.0, 47.205]], "sites_fractional": [["Si", 0.0013, 0.4977, 0.5811], ["Si", 0.1609, 0.835, 0.5791], ["Si", 0.9974, 0.0102, 0.5811], ["Si", 0.1684, 0.3373, 0.5797], ["Si", 0.331, 0.6743, 0.5816], ["Si", 0.3315, 0.1704, 0.5814], ["Si", 0.4981, 0.505, 0.5812], ["Si", 0.6644, 0.8327, 0.5818], ["Si", 0.4955, 0.0034, 0.5815], ["Si", 0.6659, 0.3359, 0.5808], ["Si", 0.8314, 0.6708, 0.5805], ["Si", 0.8237, 0.1641, 0.5806], ["C", 0.1641, 0.6681, 0.5674], ["C", 0.3303, 0.002, 0.5675], ["C", 0.167, 0.1706, 0.567], ["C", 0.3328, 0.5069, 0.5676], ["C", 0.4993, 0.8373, 0.5684], ["C", 0.4993, 0.3377, 0.568], ["C", 0.6641, 0.6683, 0.5672], ["C", 0.8275, 0.0001, 0.5674], ["C", 0.6613, 0.1679, 0.5672], ["C", 0.8346, 0.5024, 0.568], ["C", 0.9968, 0.8394, 0.5671], ["C", 0.9963, 0.3297, 0.5675], ["Si", 0.1662, 0.6666, 0.5273], ["Si", 0.3331, 0.0006, 0.5274], ["Si", 0.1668, 0.1671, 0.5273], ["Si", 0.3336, 0.5016, 0.5274], ["Si", 0.5, 0.834, 0.5278], ["Si", 0.4999, 0.3343, 0.5277], ["Si", 0.6661, 0.667, 0.5273], ["Si", 0.8321, 0.9997, 0.5274], ["Si", 0.6655, 0.1666, 0.5273], ["Si", 0.8336, 0.5004, 0.5276], ["Si", 0.9993, 0.8346, 0.5272], ["Si", 0.999, 0.3323, 0.5274], ["C", 0.1667, 0.5, 0.514], ["C", 0.3333, 0.8333, 0.514], ["C", 0.1667, 1.0, 0.514], ["C", 0.3333, 0.3333, 0.514], ["C", 0.5, 0.6667, 0.514], ["C", 0.5, 0.1667, 0.514], ["C", 0.6667, 0.5, 0.514], ["C", 0.8333, 0.8333, 0.514], ["C", 0.6667, 1.0, 0.514], ["C", 0.8333, 0.3333, 0.514], ["C", 0.0, 0.6667, 0.514], ["C", 0.0, 0.1667, 0.514], ["Si", 0.1667, 0.5, 0.4739], ["Si", 0.3333, 0.8333, 0.4739], ["Si", 0.1667, 1.0, 0.4739], ["Si", 0.3333, 0.3333, 0.4739], ["Si", 0.5, 0.6667, 0.4739], ["Si", 0.5, 0.1667, 0.4739], ["Si", 0.6667, 0.5, 0.4739], ["Si", 0.8333, 0.8333, 0.4739], ["Si", 0.6667, 1.0, 0.4739], ["Si", 0.8333, 0.3333, 0.4739], ["Si", 0.0, 0.6667, 0.4739], ["Si", 0.0, 0.1667, 0.4739], ["C", 0.1667, 0.6667, 0.4605], ["C", 0.3333, 0.0, 0.4605], ["C", 0.1667, 0.1667, 0.4605], ["C", 0.3333, 0.5, 0.4605], ["C", 0.5, 0.8333, 0.4605], ["C", 0.5, 0.3333, 0.4605], ["C", 0.6667, 0.6667, 0.4605], ["C", 0.8333, 0.0, 0.4605], ["C", 0.6667, 0.1667, 0.4605], ["C", 0.8333, 0.5, 0.4605], ["C", 0.0, 0.8333, 0.4605], ["C", 0.0, 0.3333, 0.4605], ["Si", 0.1667, 0.6667, 0.4205], ["Si", 0.3333, 0.0, 0.4205], ["Si", 0.1667, 0.1667, 0.4205], ["Si", 0.3333, 0.5, 0.4205], ["Si", 0.5, 0.8333, 0.4205], ["Si", 0.5, 0.3333, 0.4205], ["Si", 0.6667, 0.6667, 0.4205], ["Si", 0.8333, 0.0, 0.4205], ["Si", 0.6667, 0.1667, 0.4205], ["Si", 0.8333, 0.5, 0.4205], ["Si", 0.0, 0.8333, 0.4205], ["Si", 0.0, 0.3333, 0.4205], ["C", 1.0, 0.5, 0.4073], ["C", 0.1667, 0.8333, 0.4073], ["C", 0.0, 0.0, 0.4073], ["C", 0.1667, 0.3333, 0.4073], ["C", 0.3333, 0.6667, 0.4073], ["C", 0.3333, 0.1667, 0.4073], ["C", 0.5, 0.5, 0.4073], ["C", 0.6667, 0.8333, 0.4073], ["C", 0.5, 1.0, 0.4073], ["C", 0.6667, 0.3333, 0.4073], ["C", 0.8333, 0.6667, 0.4073], ["C", 0.8333, 0.1667, 0.4073], ["Si", 1.0, 0.5, 0.3672], ["Si", 0.1667, 0.8333, 0.3672], ["Si", 0.0, 0.0, 0.3672], ["Si", 0.1667, 0.3333, 0.3672], ["Si", 0.3333, 0.6667, 0.3672], ["Si", 0.3333, 0.1667, 0.3672], ["Si", 0.5, 0.5, 0.3672], ["Si", 0.6667, 0.8333, 0.3672], ["Si", 0.5, 1.0, 0.3672], ["Si", 0.6667, 0.3333, 0.3672], ["Si", 0.8333, 0.6667, 0.3672], ["Si", 0.8333, 0.1667, 0.3672], ["C", 0.1667, 0.6667, 0.3538], ["C", 0.3333, 0.0, 0.3538], ["C", 0.1667, 0.1667, 0.3538], ["C", 0.3333, 0.5, 0.3538], ["C", 0.5, 0.8333, 0.3538], ["C", 0.5, 0.3333, 0.3538], ["C", 0.6667, 0.6667, 0.3538], ["C", 0.8333, 0.0, 0.3538], ["C", 0.6667, 0.1667, 0.3538], ["C", 0.8333, 0.5, 0.3538], ["C", 0.0, 0.8333, 0.3538], ["C", 0.0, 0.3333, 0.3538], ["H", 0.1667, 0.6667, 0.3312], ["H", 0.3333, 0.0, 0.3312], ["H", 0.1667, 0.1667, 0.3312], ["H", 0.3333, 0.5, 0.3312], ["H", 0.5, 0.8333, 0.3312], ["H", 0.5, 0.3333, 0.3312], ["H", 0.6667, 0.6667, 0.3312], ["H", 0.8333, 0.0, 0.3312], ["H", 0.6667, 0.1667, 0.3312], ["H", 0.8333, 0.5, 0.3312], ["H", 0.0, 0.8333, 0.3312], ["H", 0.0, 0.3333, 0.3312], ["Si", 0.0002, 0.5087, 0.0006], ["Si", 0.172, 0.8353, 0.0078], ["Si", 0.0142, 0.0066, 0.9965], ["Si", 0.1672, 0.3382, 0.9971], ["Si", 0.3309, 0.6684, 0.0005], ["Si", 0.3391, 0.1654, 0.0006], ["Si", 0.4988, 0.4963, 0.9969], ["Si", 0.6693, 0.8346, 0.9983], ["Si", 0.5018, 0.9961, 0.9994], ["Si", 0.6675, 0.3337, 0.0013], ["Si", 0.8296, 0.6657, 0.9973], ["Si", 0.835, 0.1714, 0.9978], ["C", 0.1673, 0.6667, 0.0157], ["C", 0.3391, 0.0009, 0.015], ["C", 0.1722, 0.1712, 0.0125], ["C", 0.3343, 0.5013, 0.0124], ["C", 0.5016, 0.8327, 0.0136], ["C", 0.5015, 0.3343, 0.0137], ["C", 0.6658, 0.6658, 0.0122], ["C", 0.8408, 0.0047, 0.0109], ["C", 0.6677, 0.1655, 0.013], ["C", 0.8325, 0.5028, 0.0137], ["C", 0.0011, 0.834, 0.0125], ["C", 0.9997, 0.3378, 0.0121], ["Si", 0.1668, 0.6659, 0.0549], ["Si", 0.3349, 0.0006, 0.0545], ["Si", 0.1672, 0.1679, 0.0524], ["Si", 0.3341, 0.4999, 0.0524], ["Si", 0.5009, 0.8331, 0.053], ["Si", 0.5001, 0.3344, 0.0532], ["Si", 0.6659, 0.6659, 0.0522], ["Si", 0.8353, 0.0014, 0.0519], ["Si", 0.6674, 0.1661, 0.053], ["Si", 0.8327, 0.5006, 0.0532], ["Si", 0.9991, 0.8335, 0.0533], ["Si", 0.9996, 0.3335, 0.0525], ["C", 0.1667, 0.5, 0.0666], ["C", 0.3333, 0.8333, 0.0666], ["C", 0.1667, 1.0, 0.0666], ["C", 0.3333, 0.3333, 0.0666], ["C", 0.5, 0.6667, 0.0666], ["C", 0.5, 0.1667, 0.0666], ["C", 0.6667, 0.5, 0.0666], ["C", 0.8333, 0.8333, 0.0666], ["C", 0.6667, 1.0, 0.0666], ["C", 0.8333, 0.3333, 0.0666], ["C", 0.0, 0.6667, 0.0666], ["C", 0.0, 0.1667, 0.0666], ["Si", 0.1667, 0.5, 0.1067], ["Si", 0.3333, 0.8333, 0.1067], ["Si", 0.1667, 1.0, 0.1067], ["Si", 0.3333, 0.3333, 0.1067], ["Si", 0.5, 0.6667, 0.1067], ["Si", 0.5, 0.1667, 0.1067], ["Si", 0.6667, 0.5, 0.1067], ["Si", 0.8333, 0.8333, 0.1067], ["Si", 0.6667, 1.0, 0.1067], ["Si", 0.8333, 0.3333, 0.1067], ["Si", 0.0, 0.6667, 0.1067], ["Si", 0.0, 0.1667, 0.1067], ["C", 0.1667, 0.6667, 0.12], ["C", 0.3333, 0.0, 0.12], ["C", 0.1667, 0.1667, 0.12], ["C", 0.3333, 0.5, 0.12], ["C", 0.5, 0.8333, 0.12], ["C", 0.5, 0.3333, 0.12], ["C", 0.6667, 0.6667, 0.12], ["C", 0.8333, 0.0, 0.12], ["C", 0.6667, 0.1667, 0.12], ["C", 0.8333, 0.5, 0.12], ["C", 0.0, 0.8333, 0.12], ["C", 0.0, 0.3333, 0.12], ["Si", 0.1667, 0.6667, 0.16], ["Si", 0.3333, 0.0, 0.16], ["Si", 0.1667, 0.1667, 0.16], ["Si", 0.3333, 0.5, 0.16], ["Si", 0.5, 0.8333, 0.16], ["Si", 0.5, 0.3333, 0.16], ["Si", 0.6667, 0.6667, 0.16], ["Si", 0.8333, 0.0, 0.16], ["Si", 0.6667, 0.1667, 0.16], ["Si", 0.8333, 0.5, 0.16], ["Si", 0.0, 0.8333, 0.16], ["Si", 0.0, 0.3333, 0.16], ["C", 1.0, 0.5, 0.1732], ["C", 0.1667, 0.8333, 0.1732], ["C", 0.0, 0.0, 0.1732], ["C", 0.1667, 0.3333, 0.1732], ["C", 0.3333, 0.6667, 0.1732], ["C", 0.3333, 0.1667, 0.1732], ["C", 0.5, 0.5, 0.1732], ["C", 0.6667, 0.8333, 0.1732], ["C", 0.5, 1.0, 0.1732], ["C", 0.6667, 0.3333, 0.1732], ["C", 0.8333, 0.6667, 0.1732], ["C", 0.8333, 0.1667, 0.1732], ["Si", 1.0, 0.5, 0.2134], ["Si", 0.1667, 0.8333, 0.2134], ["Si", 0.0, 0.0, 0.2134], ["Si", 0.1667, 0.3333, 0.2134], ["Si", 0.3333, 0.6667, 0.2134], ["Si", 0.3333, 0.1667, 0.2134], ["Si", 0.5, 0.5, 0.2134], ["Si", 0.6667, 0.8333, 0.2134], ["Si", 0.5, 1.0, 0.2134], ["Si", 0.6667, 0.3333, 0.2134], ["Si", 0.8333, 0.6667, 0.2134], ["Si", 0.8333, 0.1667, 0.2134], ["C", 0.1667, 0.6667, 0.2267], ["C", 0.3333, 0.0, 0.2267], ["C", 0.1667, 0.1667, 0.2267], ["C", 0.3333, 0.5, 0.2267], ["C", 0.5, 0.8333, 0.2267], ["C", 0.5, 0.3333, 0.2267], ["C", 0.6667, 0.6667, 0.2267], ["C", 0.8333, 0.0, 0.2267], ["C", 0.6667, 0.1667, 0.2267], ["C", 0.8333, 0.5, 0.2267], ["C", 0.0, 0.8333, 0.2267], ["C", 0.0, 0.3333, 0.2267], ["H", 0.1667, 0.6667, 0.2494], ["H", 0.3333, 0.0, 0.2494], ["H", 0.1667, 0.1667, 0.2494], ["H", 0.3333, 0.5, 0.2494], ["H", 0.5, 0.8333, 0.2494], ["H", 0.5, 0.3333, 0.2494], ["H", 0.6667, 0.6667, 0.2494], ["H", 0.8333, 0.0, 0.2494], ["H", 0.6667, 0.1667, 0.2494], ["H", 0.8333, 0.5, 0.2494], ["H", 0.0, 0.8333, 0.2494], ["H", 0.0, 0.3333, 0.2494], ["Y", 0.0483, 0.4764, 0.699], ["Zr", 0.01, 0.8769, 0.6372], ["O", 0.0479, 0.5014, 0.7795], ["Y", 0.8009, 0.5609, 0.8267], ["O", 0.3169, 0.1518, 0.7952], ["Y", 0.149, 0.7144, 0.7592], ["O", 0.6979, 0.6835, 0.8171], ["O", 0.0143, 0.5466, 0.9668], ["N", 0.3691, 0.4264, 0.8464], ["Y", 0.4927, 0.2145, 0.6469], ["O", 0.9504, 0.5918, 0.7289], ["O", 0.355, 0.6919, 0.8536], ["Zr", 0.2495, 0.2688, 0.8175], ["O", 0.1278, 0.7993, 0.9066], ["O", 0.1636, 0.3577, 0.6751], ["N", 0.8297, 0.6783, 0.6165], ["O", 0.2568, 0.9394, 0.7308], ["O", 0.3401, 0.8676, 0.7887], ["O", 0.0784, 0.2061, 0.7899], ["O", 0.6133, 0.2749, 0.7361], ["O", 0.1298, 0.5293, 0.8909], ["Y", 0.6472, 0.9806, 0.6467], ["O", 0.6715, 0.3324, 0.6156], ["O", 0.3099, 0.6746, 0.9667], ["Y", 0.0466, 0.8129, 0.7005], ["O", 0.8307, 0.1793, 0.9619], ["Zr", 0.0257, 0.116, 0.8737], ["O", 0.0081, 0.4832, 0.6155], ["O", 0.8179, 0.3643, 0.9164], ["O", 0.8377, 0.3971, 0.6805], ["Y", 0.487, 0.6949, 0.7209], ["Y", 0.4763, 0.1776, 0.8707], ["Y", 0.2015, 0.926, 0.8179], ["N", 0.6163, 0.0912, 0.8868], ["Y", 0.8239, 0.3681, 0.7618], ["O", 0.3517, 0.1472, 0.9671], ["Y", 0.4817, 0.3635, 0.7589], ["O", 0.1805, 0.3495, 0.6144], ["O", 0.6221, 0.9122, 0.8212], ["Y", 0.8354, 0.0621, 0.7215], ["N", 0.6006, 0.5749, 0.7346], ["Y", 0.8552, 0.5052, 0.6404], ["N", 0.8532, 0.7308, 0.672], ["Y", 0.2881, 0.2595, 0.9399], ["O", 0.4901, 0.0055, 0.6167], ["O", 0.036, 0.7048, 0.8424], ["Y", 0.476, 0.6709, 0.9436], ["O", 0.5115, 0.6913, 0.6718], ["Y", 0.7029, 0.4789, 0.7029], ["N", 0.1753, 0.9773, 0.6678], ["Y", 0.6042, 0.8946, 0.8702], ["O", 0.2543, 0.5957, 0.7318], ["Y", 0.752, 0.7183, 0.7701], ["O", 0.0375, 0.8278, 0.781], ["N", 0.9948, 0.0313, 0.6172], ["O", 0.1714, 0.2851, 0.8982], ["O", 0.6888, 0.3638, 0.8517], ["Y", 0.3257, 0.522, 0.6429], ["Y", 0.6085, 0.158, 0.9356], ["Zr", 0.1811, 0.7364, 0.8728], ["Y", 0.2106, 0.1822, 0.694], ["O", 0.7215, 0.1481, 0.7832], ["O", 0.3379, 0.175, 0.6156], ["Y", 0.0645, 0.8059, 0.9498], ["Y", 0.8549, 0.0873, 0.807], ["O", 0.3267, 0.6876, 0.617], ["Zr", 0.6739, 0.6632, 0.6462], ["O", 0.2577, 0.261, 0.7394], ["O", 0.4862, 0.2621, 0.912], ["O", 0.5363, 0.7447, 0.7726], ["Y", 0.4743, 0.638, 0.8169], ["O", 0.8374, 0.9678, 0.8927], ["N", 0.4934, 0.0179, 0.6746], ["O", 0.1429, 0.0789, 0.8435], ["O", 0.5769, 0.9558, 0.7338], ["N", 0.0386, 0.0015, 0.9604], ["O", 0.4954, 0.9926, 0.9654], ["O", 0.1496, 0.8321, 0.6141], ["Zr", 0.3094, 0.5093, 0.8783], ["O", 0.8344, 0.0741, 0.6753], ["Y", 0.9929, 0.2108, 0.6408], ["O", 0.4371, 0.2366, 0.6941], ["Y", 0.1666, 0.3996, 0.76], ["O", 0.3587, 0.4439, 0.7882], ["N", 0.1588, 0.3408, 0.9613], ["Y", 0.103, 0.0429, 0.7604], ["O", 0.1348, 0.6759, 0.6752], ["O", 0.4922, 0.6669, 0.8972], ["N", 0.4924, 0.4817, 0.9601], ["O", 0.0165, 0.0085, 0.7175], ["Y", 0.0322, 0.4136, 0.9367], ["Y", 0.8231, 0.2971, 0.874], ["O", 0.4947, 0.5192, 0.6163], ["Zr", 0.5464, 0.9349, 0.7791], ["N", 0.6665, 0.8384, 0.9627], ["Y", 0.6841, 0.4876, 0.9367], ["O", 0.3199, 0.9434, 0.8567], ["O", 0.67, 0.3334, 0.9668], ["N", 0.8386, 0.6698, 0.9614], ["O", 0.8499, 0.9592, 0.7659], ["N", 0.9418, 0.2004, 0.8491], ["O", 0.6601, 0.8244, 0.6172], ["Y", 0.2934, 0.8503, 0.6488], ["O", 0.7282, 0.4865, 0.7838], ["Y", 0.8513, 0.9971, 0.9412], ["Zr", 0.4613, 0.0727, 0.7128], ["O", 0.6172, 0.4594, 0.6602], ["O", 0.9568, 0.2892, 0.7336], ["O", 0.8029, 0.1521, 0.6156]]}, "structure_after_r2scan": {"lattice_angstrom": [[9.228, 5.328, 0.0], [-9.228, 5.328, 0.0], [0.0, 0.0, 47.205]], "sites_fractional": [["Si", 0.0018, 0.4973, 0.5806], ["Si", 0.1627, 0.8326, 0.5787], ["Si", 0.9981, 0.0061, 0.581], ["Si", 0.1671, 0.3349, 0.5794], ["Si", 0.3314, 0.6711, 0.5814], ["Si", 0.3316, 0.1684, 0.5813], ["Si", 0.4983, 0.5018, 0.5809], ["Si", 0.6648, 0.8298, 0.5816], ["Si", 0.4964, 0.0012, 0.5813], ["Si", 0.6662, 0.3331, 0.5804], ["Si", 0.8312, 0.6671, 0.5804], ["Si", 0.8257, 0.1631, 0.5806], ["C", 0.1653, 0.6666, 0.567], ["C", 0.3312, 0.0005, 0.5675], ["C", 0.1668, 0.1686, 0.5671], ["C", 0.3328, 0.5041, 0.5676], ["C", 0.4998, 0.8351, 0.5685], ["C", 0.4994, 0.3352, 0.5679], ["C", 0.6643, 0.6659, 0.5672], ["C", 0.8286, 0.9984, 0.5676], ["C", 0.6626, 0.1657, 0.5672], ["C", 0.8342, 0.5, 0.5677], ["C", 0.9976, 0.8363, 0.5672], ["C", 0.9966, 0.329, 0.5673], ["Si", 0.1665, 0.6663, 0.5271], ["Si", 0.3333, 0.0004, 0.5274], ["Si", 0.1667, 0.1667, 0.5273], ["Si", 0.3335, 0.5011, 0.5274], ["Si", 0.5001, 0.8336, 0.5278], ["Si", 0.4999, 0.3338, 0.5276], ["Si", 0.6661, 0.6665, 0.5273], ["Si", 0.8323, 0.9994, 0.5275], ["Si", 0.6658, 0.1661, 0.5273], ["Si", 0.8335, 0.4999, 0.5275], ["Si", 0.9993, 0.8341, 0.5272], ["Si", 0.9989, 0.332, 0.5273], ["C", 0.1667, 0.5, 0.514], ["C", 0.3333, 0.8333, 0.514], ["C", 0.1667, 1.0, 0.514], ["C", 0.3333, 0.3333, 0.514], ["C", 0.5, 0.6667, 0.514], ["C", 0.5, 0.1667, 0.514], ["C", 0.6667, 0.5, 0.514], ["C", 0.8333, 0.8333, 0.514], ["C", 0.6667, 1.0, 0.514], ["C", 0.8333, 0.3333, 0.514], ["C", 0.0, 0.6667, 0.514], ["C", 0.0, 0.1667, 0.514], ["Si", 0.1667, 0.5, 0.4739], ["Si", 0.3333, 0.8333, 0.4739], ["Si", 0.1667, 1.0, 0.4739], ["Si", 0.3333, 0.3333, 0.4739], ["Si", 0.5, 0.6667, 0.4739], ["Si", 0.5, 0.1667, 0.4739], ["Si", 0.6667, 0.5, 0.4739], ["Si", 0.8333, 0.8333, 0.4739], ["Si", 0.6667, 1.0, 0.4739], ["Si", 0.8333, 0.3333, 0.4739], ["Si", 0.0, 0.6667, 0.4739], ["Si", 0.0, 0.1667, 0.4739], ["C", 0.1667, 0.6667, 0.4605], ["C", 0.3333, 0.0, 0.4605], ["C", 0.1667, 0.1667, 0.4605], ["C", 0.3333, 0.5, 0.4605], ["C", 0.5, 0.8333, 0.4605], ["C", 0.5, 0.3333, 0.4605], ["C", 0.6667, 0.6667, 0.4605], ["C", 0.8333, 0.0, 0.4605], ["C", 0.6667, 0.1667, 0.4605], ["C", 0.8333, 0.5, 0.4605], ["C", 0.0, 0.8333, 0.4605], ["C", 0.0, 0.3333, 0.4605], ["Si", 0.1667, 0.6667, 0.4205], ["Si", 0.3333, 0.0, 0.4205], ["Si", 0.1667, 0.1667, 0.4205], ["Si", 0.3333, 0.5, 0.4205], ["Si", 0.5, 0.8333, 0.4205], ["Si", 0.5, 0.3333, 0.4205], ["Si", 0.6667, 0.6667, 0.4205], ["Si", 0.8333, 0.0, 0.4205], ["Si", 0.6667, 0.1667, 0.4205], ["Si", 0.8333, 0.5, 0.4205], ["Si", 0.0, 0.8333, 0.4205], ["Si", 0.0, 0.3333, 0.4205], ["C", 1.0, 0.5, 0.4073], ["C", 0.1667, 0.8333, 0.4073], ["C", 0.0, 0.0, 0.4073], ["C", 0.1667, 0.3333, 0.4073], ["C", 0.3333, 0.6667, 0.4073], ["C", 0.3333, 0.1667, 0.4073], ["C", 0.5, 0.5, 0.4073], ["C", 0.6667, 0.8333, 0.4073], ["C", 0.5, 1.0, 0.4073], ["C", 0.6667, 0.3333, 0.4073], ["C", 0.8333, 0.6667, 0.4073], ["C", 0.8333, 0.1667, 0.4073], ["Si", 1.0, 0.5, 0.3672], ["Si", 0.1667, 0.8333, 0.3672], ["Si", 0.0, 0.0, 0.3672], ["Si", 0.1667, 0.3333, 0.3672], ["Si", 0.3333, 0.6667, 0.3672], ["Si", 0.3333, 0.1667, 0.3672], ["Si", 0.5, 0.5, 0.3672], ["Si", 0.6667, 0.8333, 0.3672], ["Si", 0.5, 1.0, 0.3672], ["Si", 0.6667, 0.3333, 0.3672], ["Si", 0.8333, 0.6667, 0.3672], ["Si", 0.8333, 0.1667, 0.3672], ["C", 0.1667, 0.6667, 0.3538], ["C", 0.3333, 0.0, 0.3538], ["C", 0.1667, 0.1667, 0.3538], ["C", 0.3333, 0.5, 0.3538], ["C", 0.5, 0.8333, 0.3538], ["C", 0.5, 0.3333, 0.3538], ["C", 0.6667, 0.6667, 0.3538], ["C", 0.8333, 0.0, 0.3538], ["C", 0.6667, 0.1667, 0.3538], ["C", 0.8333, 0.5, 0.3538], ["C", 0.0, 0.8333, 0.3538], ["C", 0.0, 0.3333, 0.3538], ["H", 0.1667, 0.6667, 0.3312], ["H", 0.3333, 0.0, 0.3312], ["H", 0.1667, 0.1667, 0.3312], ["H", 0.3333, 0.5, 0.3312], ["H", 0.5, 0.8333, 0.3312], ["H", 0.5, 0.3333, 0.3312], ["H", 0.6667, 0.6667, 0.3312], ["H", 0.8333, 0.0, 0.3312], ["H", 0.6667, 0.1667, 0.3312], ["H", 0.8333, 0.5, 0.3312], ["H", 0.0, 0.8333, 0.3312], ["H", 0.0, 0.3333, 0.3312], ["Si", 0.9987, 0.5066, 0.0011], ["Si", 0.1709, 0.8337, 0.0111], ["Si", 0.0136, 0.0032, 0.9967], ["Si", 0.1669, 0.3352, 0.9969], ["Si", 0.3307, 0.6664, 0.0003], ["Si", 0.3374, 0.1638, 0.001], ["Si", 0.4986, 0.4937, 0.9971], ["Si", 0.6684, 0.8335, 0.9979], ["Si", 0.5004, 0.9943, 0.9994], ["Si", 0.6665, 0.3308, 0.0012], ["Si", 0.8266, 0.6611, 0.9973], ["Si", 0.8345, 0.169, 0.998], ["C", 0.1675, 0.6654, 0.0156], ["C", 0.3379, 0.9993, 0.015], ["C", 0.1708, 0.1689, 0.0125], ["C", 0.3338, 0.4994, 0.012], ["C", 0.5006, 0.8309, 0.0132], ["C", 0.5013, 0.3322, 0.0136], ["C", 0.665, 0.6648, 0.0119], ["C", 0.8401, 0.0023, 0.0108], ["C", 0.667, 0.1634, 0.0129], ["C", 0.831, 0.5, 0.0137], ["C", 0.0002, 0.8304, 0.0121], ["C", 0.9999, 0.3363, 0.0118], ["Si", 0.1671, 0.6653, 0.0552], ["Si", 0.3354, 0.0009, 0.0549], ["Si", 0.1669, 0.168, 0.0525], ["Si", 0.3343, 0.4997, 0.0523], ["Si", 0.501, 0.8326, 0.0529], ["Si", 0.5, 0.3343, 0.0532], ["Si", 0.6654, 0.6653, 0.0521], ["Si", 0.8351, 0.0012, 0.0519], ["Si", 0.6673, 0.1656, 0.0529], ["Si", 0.8319, 0.4996, 0.0532], ["Si", 0.9985, 0.8326, 0.0538], ["Si", 0.9994, 0.3331, 0.0524], ["C", 0.1667, 0.5, 0.0666], ["C", 0.3333, 0.8333, 0.0666], ["C", 0.1667, 1.0, 0.0666], ["C", 0.3333, 0.3333, 0.0666], ["C", 0.5, 0.6667, 0.0666], ["C", 0.5, 0.1667, 0.0666], ["C", 0.6667, 0.5, 0.0666], ["C", 0.8333, 0.8333, 0.0666], ["C", 0.6667, 1.0, 0.0666], ["C", 0.8333, 0.3333, 0.0666], ["C", 0.0, 0.6667, 0.0666], ["C", 0.0, 0.1667, 0.0666], ["Si", 0.1667, 0.5, 0.1067], ["Si", 0.3333, 0.8333, 0.1067], ["Si", 0.1667, 1.0, 0.1067], ["Si", 0.3333, 0.3333, 0.1067], ["Si", 0.5, 0.6667, 0.1067], ["Si", 0.5, 0.1667, 0.1067], ["Si", 0.6667, 0.5, 0.1067], ["Si", 0.8333, 0.8333, 0.1067], ["Si", 0.6667, 1.0, 0.1067], ["Si", 0.8333, 0.3333, 0.1067], ["Si", 0.0, 0.6667, 0.1067], ["Si", 0.0, 0.1667, 0.1067], ["C", 0.1667, 0.6667, 0.12], ["C", 0.3333, 0.0, 0.12], ["C", 0.1667, 0.1667, 0.12], ["C", 0.3333, 0.5, 0.12], ["C", 0.5, 0.8333, 0.12], ["C", 0.5, 0.3333, 0.12], ["C", 0.6667, 0.6667, 0.12], ["C", 0.8333, 0.0, 0.12], ["C", 0.6667, 0.1667, 0.12], ["C", 0.8333, 0.5, 0.12], ["C", 0.0, 0.8333, 0.12], ["C", 0.0, 0.3333, 0.12], ["Si", 0.1667, 0.6667, 0.16], ["Si", 0.3333, 0.0, 0.16], ["Si", 0.1667, 0.1667, 0.16], ["Si", 0.3333, 0.5, 0.16], ["Si", 0.5, 0.8333, 0.16], ["Si", 0.5, 0.3333, 0.16], ["Si", 0.6667, 0.6667, 0.16], ["Si", 0.8333, 0.0, 0.16], ["Si", 0.6667, 0.1667, 0.16], ["Si", 0.8333, 0.5, 0.16], ["Si", 0.0, 0.8333, 0.16], ["Si", 0.0, 0.3333, 0.16], ["C", 1.0, 0.5, 0.1732], ["C", 0.1667, 0.8333, 0.1732], ["C", 0.0, 0.0, 0.1732], ["C", 0.1667, 0.3333, 0.1732], ["C", 0.3333, 0.6667, 0.1732], ["C", 0.3333, 0.1667, 0.1732], ["C", 0.5, 0.5, 0.1732], ["C", 0.6667, 0.8333, 0.1732], ["C", 0.5, 1.0, 0.1732], ["C", 0.6667, 0.3333, 0.1732], ["C", 0.8333, 0.6667, 0.1732], ["C", 0.8333, 0.1667, 0.1732], ["Si", 1.0, 0.5, 0.2134], ["Si", 0.1667, 0.8333, 0.2134], ["Si", 0.0, 0.0, 0.2134], ["Si", 0.1667, 0.3333, 0.2134], ["Si", 0.3333, 0.6667, 0.2134], ["Si", 0.3333, 0.1667, 0.2134], ["Si", 0.5, 0.5, 0.2134], ["Si", 0.6667, 0.8333, 0.2134], ["Si", 0.5, 1.0, 0.2134], ["Si", 0.6667, 0.3333, 0.2134], ["Si", 0.8333, 0.6667, 0.2134], ["Si", 0.8333, 0.1667, 0.2134], ["C", 0.1667, 0.6667, 0.2267], ["C", 0.3333, 0.0, 0.2267], ["C", 0.1667, 0.1667, 0.2267], ["C", 0.3333, 0.5, 0.2267], ["C", 0.5, 0.8333, 0.2267], ["C", 0.5, 0.3333, 0.2267], ["C", 0.6667, 0.6667, 0.2267], ["C", 0.8333, 0.0, 0.2267], ["C", 0.6667, 0.1667, 0.2267], ["C", 0.8333, 0.5, 0.2267], ["C", 0.0, 0.8333, 0.2267], ["C", 0.0, 0.3333, 0.2267], ["H", 0.1667, 0.6667, 0.2494], ["H", 0.3333, 0.0, 0.2494], ["H", 0.1667, 0.1667, 0.2494], ["H", 0.3333, 0.5, 0.2494], ["H", 0.5, 0.8333, 0.2494], ["H", 0.5, 0.3333, 0.2494], ["H", 0.6667, 0.6667, 0.2494], ["H", 0.8333, 0.0, 0.2494], ["H", 0.6667, 0.1667, 0.2494], ["H", 0.8333, 0.5, 0.2494], ["H", 0.0, 0.8333, 0.2494], ["H", 0.0, 0.3333, 0.2494], ["Y", 0.0488, 0.4595, 0.6989], ["Zr", 0.011, 0.8651, 0.6368], ["O", 0.0538, 0.4808, 0.7793], ["Y", 0.8106, 0.5435, 0.8264], ["O", 0.326, 0.1352, 0.7955], ["Y", 0.1538, 0.6952, 0.7593], ["O", 0.6998, 0.6597, 0.8171], ["O", 0.0161, 0.5498, 0.9674], ["N", 0.3699, 0.4109, 0.8456], ["Y", 0.4924, 0.2008, 0.6455], ["O", 0.9591, 0.5739, 0.7291], ["O", 0.3645, 0.6798, 0.8548], ["Zr", 0.2531, 0.2499, 0.8171], ["O", 0.1189, 0.7683, 0.9077], ["O", 0.1675, 0.3414, 0.6751], ["N", 0.8307, 0.6705, 0.6166], ["O", 0.2577, 0.9222, 0.731], ["O", 0.3474, 0.8476, 0.7886], ["O", 0.0836, 0.1873, 0.7891], ["O", 0.6173, 0.2543, 0.7361], ["O", 0.1356, 0.512, 0.8903], ["Y", 0.6509, 0.9737, 0.6461], ["O", 0.6713, 0.3274, 0.6152], ["O", 0.3081, 0.6677, 0.9661], ["Y", 0.0464, 0.7942, 0.6999], ["O", 0.8316, 0.1746, 0.9622], ["Zr", 0.0334, 0.0984, 0.8732], ["O", 0.0104, 0.488, 0.6149], ["O", 0.83, 0.3588, 0.9165], ["O", 0.837, 0.3812, 0.6804], ["Y", 0.4897, 0.6781, 0.7209], ["Y", 0.4919, 0.1633, 0.8716], ["Y", 0.2096, 0.9073, 0.8183], ["N", 0.6312, 0.0791, 0.8877], ["Y", 0.83, 0.3496, 0.7612], ["O", 0.3476, 0.1427, 0.9676], ["Y", 0.4852, 0.3415, 0.7598], ["O", 0.1746, 0.3433, 0.6143], ["O", 0.6299, 0.8942, 0.8215], ["Y", 0.8389, 0.043, 0.7215], ["N", 0.6002, 0.5517, 0.7347], ["Y", 0.8542, 0.4944, 0.6406], ["N", 0.8541, 0.7158, 0.6718], ["Y", 0.2929, 0.2568, 0.9399], ["O", 0.4921, 0.0033, 0.6167], ["O", 0.046, 0.6867, 0.8424], ["Y", 0.478, 0.6652, 0.9437], ["O", 0.512, 0.6768, 0.6719], ["Y", 0.6909, 0.4494, 0.7022], ["N", 0.1754, 0.9616, 0.6676], ["Y", 0.6173, 0.8819, 0.8708], ["O", 0.2582, 0.578, 0.7317], ["Y", 0.7518, 0.6948, 0.7704], ["O", 0.0452, 0.8082, 0.7816], ["N", 0.9958, 0.0203, 0.6174], ["O", 0.1805, 0.2672, 0.8972], ["O", 0.7031, 0.3487, 0.8518], ["Y", 0.3245, 0.5118, 0.6425], ["Y", 0.6227, 0.1529, 0.9365], ["Zr", 0.1868, 0.7203, 0.8736], ["Y", 0.2154, 0.166, 0.6941], ["O", 0.7314, 0.1285, 0.7825], ["O", 0.3368, 0.1724, 0.6156], ["Y", 0.0603, 0.7929, 0.9506], ["Y", 0.8618, 0.0662, 0.8071], ["O", 0.329, 0.6811, 0.6168], ["Zr", 0.6727, 0.6521, 0.6463], ["O", 0.2636, 0.2409, 0.7395], ["O", 0.4962, 0.2536, 0.912], ["O", 0.544, 0.7266, 0.7728], ["Y", 0.4786, 0.622, 0.8173], ["O", 0.8459, 0.953, 0.8929], ["N", 0.492, 0.9977, 0.6748], ["O", 0.1371, 0.0537, 0.8412], ["O", 0.5785, 0.9329, 0.7338], ["N", 0.0375, 0.9913, 0.9608], ["O", 0.4919, 0.9893, 0.9654], ["O", 0.1538, 0.8273, 0.6138], ["Zr", 0.3169, 0.4933, 0.8786], ["O", 0.8356, 0.0584, 0.6757], ["Y", 0.9961, 0.1956, 0.6413], ["O", 0.443, 0.2205, 0.6939], ["Y", 0.1724, 0.3804, 0.7595], ["O", 0.3635, 0.4259, 0.7879], ["N", 0.1596, 0.3344, 0.9608], ["Y", 0.1082, 0.0215, 0.7602], ["O", 0.136, 0.658, 0.6748], ["O", 0.5016, 0.645, 0.8978], ["N", 0.4937, 0.4766, 0.9602], ["O", 0.0208, 0.9921, 0.7175], ["Y", 0.0443, 0.4228, 0.9376], ["Y", 0.8396, 0.2874, 0.8749], ["O", 0.4947, 0.5134, 0.616], ["Zr", 0.5539, 0.9166, 0.7791], ["N", 0.6671, 0.8378, 0.9619], ["Y", 0.682, 0.4804, 0.9364], ["O", 0.324, 0.93, 0.8583], ["O", 0.6705, 0.3295, 0.9666], ["N", 0.8357, 0.6631, 0.9611], ["O", 0.8573, 0.9365, 0.766], ["N", 0.9491, 0.1833, 0.8488], ["O", 0.6599, 0.8172, 0.6171], ["Y", 0.2926, 0.8344, 0.6483], ["O", 0.7353, 0.4676, 0.7836], ["Y", 0.857, 0.9951, 0.9412], ["Zr", 0.4629, 0.0527, 0.7128], ["O", 0.613, 0.4459, 0.6598], ["O", 0.9625, 0.2711, 0.733], ["O", 0.8099, 0.151, 0.6159]]}, "definitions": "The barrier for holes is the channel's valence edge less the insulator's, and that for electrons is the insulator's conduction edge less the channel's. By our own rule, the glass's valence edge passes over one filled level for every 20 anions, which in oxides usually puts it 0.2 to 0.7 eV under the highest, and with nitrogen can put it further. Its conduction edge passes over up to as many empty levels that are spread over fewer than ten atoms.", "run_times": ["r²SCAN and HSE06 on the channel's crystal (8 atoms): 8 s on 16 vCPUs (Intel Xeon).", "melt, quench and vibrations of the glass with PET-MAD, 6 runs (98 atoms): 1,208 to 3,097 s each on 4 vCPUs (AMD EPYC).", "r²SCAN relaxation of the glass in the DFT code, 6 runs (98 atoms): 235 to 694 s each on 16 vCPUs (Intel Xeon).", "levels of the glass in the DFT code, once with HSE06 and twice with dielectric-dependent PBE0, 6 runs (98 atoms): 285 to 454 s each on 16 vCPUs (AMD EPYC, Intel Xeon).", "melt and quench of the insulator on the channel with PET-MAD, 10 runs (277 atoms): 900 to 1,096 s each on 16 vCPUs (AMD EPYC, Intel Xeon).", "r²SCAN relaxation of the stack in the DFT code, 10 runs (373 atoms): 287 to 965 s each on 16 vCPUs (Intel Xeon)."]}